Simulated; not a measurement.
{"formula": "CsMnAs", "space_group": "P4/nmm", "property": "refractive index and optical absorption", "method": {"name": "r²SCAN+rVV10 by independent particles, moved to HSE06's gap, without excitons, local fields, phonons or spin–orbit coupling", "program": "dft", "known_error": "We have no test on magnets, and in our tests on 54 other crystals with direct gaps over 1.2 eV, it missed the refractive index measured below the gap by 3% on average."}, "notes": ["In a magnet one shift for all transitions is crude, and those within an ion's own shell, which colour many such crystals, are missing. Local fields would lower the index and the absorption most for light polarised perpendicular to its layers. In our tests on four layered semiconductors, that index less the one within the layers was 0.2 to 0.6 too high, so a large birefringence may be half the real one, and a small one many times too small or of the wrong sign.", "The onsets share the error of HSE06's gap. We have no test on such magnets, and in our tests on 44 magnetic insulators of 3d metals HSE06 missed the measured gap by 0.7 eV on average.", "The remaining notes are on the crystal's structure and ground state.", "Without a U, the gap in r²SCAN+rVV10 of a compound with moments on an open d shell can be several times too narrow.", "r²SCAN+rVV10 can choose the wrong magnetic order, or give one to a crystal that really has none."], "caution": "Some of these results are doubtful; see the notes after them.", "values": {"refractive_index_at_long_wavelengths": 2.75, "electronic_permittivity": 7.58, "refractive_index_at_589_nm": 3.28, "refractive_index_at_589_nm_by_polarisation": {"across c": 3.39, "along c": 3.03}, "birefringence_at_long_wavelengths": 0.199, "birefringence_at_589_nm": 0.361, "abbe_number": null, "onset_of_direct_absorption_at_1_per_μm_eV": 1.79, "onset_above_band_gap_eV": 0.15, "onset_of_direct_absorption_at_10_per_μm_eV": 2.46, "direct_absorption_at_589_nm_per_μm": 3.9, "efficiency_of_an_ideal_solar_cell_0.5_μm_thick_by_direct_absorption_percent": 25.2}, "structure": {"origin_choice": 2, "cell": {"a": 4.388, "c": 8.78}, "sites": [["Cs", "2c", 0.25, 0.25, 0.3536], ["Mn", "2a", 0.75, 0.25, 0], ["As", "2c", 0.25, 0.25, 0.8412]], "relaxed_in": "r²SCAN+rVV10", "starting_structure": "a calculated one from the Materials Project"}, "ground_state": {"method": "r²SCAN+rVV10", "program": "dft", "energy_above_hull_meV_per_atom": 0, "magnetic_order": "antiferromagnetic"}, "notes_on_the_results": {"notes": ["Every transition is moved up by 0.61 eV, which makes the least direct gap 1.63 eV, as in HSE06. That is also its band gap.", "The transition across r²SCAN+rVV10's least direct gap is weak: its Kane energy 2|p|²/m is 0.12 eV, as a mean over polarisations (0.17 across c and 0.00 along c). That is summed over the 4 transitions within about 0.03 eV of the lowest. The first transition at that point whose mean Kane energy is 1 eV or more lies 0.15 eV higher.", "Some polarisation reaches 1 per μm at 1.77 eV, and at 2.26 eV all of them do, a spread of 0.49 eV. By axis, it is first reached at 1.77 eV across c and 2.26 eV along c.", "Up to 9 eV, the mean ε₂, smoothed by 0.1 eV, has peaks of 9.8 at 3.3 eV, 8.8 at 3.8 eV, 8.3 at 4.9 eV and 7.1 at 5.9 eV.", "Light of 589 nm lies above the direct gap, so the index there is the real part of a complex one, which we haven't tested and which can change fast with the wavelength. The mean index rises by 0.6074 from 656 to 486 nm, for an Abbe number of 3.8, which doesn't count, since the crystal absorbs at or near those wavelengths.", "Sunlight (AM1.5G) offers 24.6 mA/cm² above the band gap of 1.63 eV, of which a film 500 nm thick on a mirror, with no reflection at its front, absorbs 20.6. With only the radiative loss of a perfect absorber with that gap, a film's efficiency would be 25.2%."]}, "run_times": {"this_property": ["HSE06 single point with band energies (12 atoms, 36 k-points, bands at 5 k-points, spin-polarised): 37 s on 16 vCPUs (AMD EPYC).", "r²SCAN+rVV10 single point with independent-particle optics (12 atoms, 144 k-points, 159 bands, k·p interpolation between the k-points, spin-polarised): 48 s on 16 vCPUs (AMD EPYC).", "r²SCAN+rVV10 single point with independent-particle optics (12 atoms, 144 k-points, 1 k-point for the optics, 39 empty bands, spin-polarised): 24 s on 16 vCPUs (AMD EPYC).", "Together these used 29 vCPU-minutes."]}}